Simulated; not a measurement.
{"formula": "Li3Zn2SbO6", "space_group": "C2/m", "property": "point defect", "of": {"defect": "Zn on Sb's site"}, "method": {"name": "HSE06 supercell at one k-point, with the atoms held where r²SCAN left them after a search in PBEsol, and corrected for its size", "program": "VASP 6.6.1, with our DFT code for the band gap and the permittivities, and pydefect 0.10.1 for the correction", "known_error": "This sort of defect wasn't checked systematically, but donors' levels deeper than 0.1 eV were 0.3 eV from measured ones on average, and anion vacancies' 0.5 eV; it binds localised holes less deeply than our study in r²SCAN, by up to 2 eV in the widest gaps."}, "notes": ["Charges from +1 to −3 were calculated, in a supercell of 96 atoms whose images lie 10.4 Å apart. There, at one mean-value k-point, away from Γ, VASP relaxed 18 defect structures with PBEsol, and then, with r²SCAN, the best at each charge that the defect held. A relaxation stops, often at its first step in the second functional, once it is predicted to gain under 4 meV more in the first or 8 meV in the second, and that gain is counted. One that runs out of steps may have up to 50 meV left. The size correction (after Kumagai and Oba) uses a static permittivity of 14 to 25 by axis.", "VASP then ran HSE06 on three of the defect's structures and on the perfect cell, with the atoms held. Those are the states that were stable in r²SCAN or might become so, and the hybrid hasn't tested any other charge. The valence-band top is the perfect cell's highest level, moved by r²SCAN's step from its k-point to the true top, and the gap of 4.5 eV is HSE06's by our DFT code. These values leave out spin–orbit coupling, which hardly changes the ground state's gap.", "Only the nearest neighbours are listed, so longer bonds may be left out.", "The remaining notes are on the crystal's structure and ground state.", "The gap in r²SCAN is typically 20 to 30% too narrow, by our tests."], "caution": "Some of these results are doubtful; see the notes after them.", "values": {"host_band_gap_eV": 4.55, "stable_charges": null, "transition_levels": [{"charges": "0/-1", "above_valence_band_eV": null, "below_conduction_band_eV": null}, {"charges": "-1/-2", "above_valence_band_eV": null, "below_conduction_band_eV": null}, {"charges": "-2/-3", "above_valence_band_eV": 1.45, "below_conduction_band_eV": 3.09}]}, "structure": {"cell": {"a": 5.246, "b": 9.035, "c": 5.181, "beta": 110.21}, "sites": [["Li", "2a", 0, 0, 0], ["Li", "4g", 0, 0.329, 0], ["Zn", "4h", 0, 0.1664, 0.5], ["Sb", "2d", 0, 0.5, 0.5], ["O", "4i", 0.263, 0, 0.7284], ["O", "8j", 0.235, 0.3425, 0.7356]], "relaxed_in": "r²SCAN", "starting_structure": "a calculated one from the Materials Project"}, "ground_state": {"method": "r²SCAN", "program": "our DFT code", "energy_above_hull_meV_per_atom": 13, "magnetic_order": "none"}, "notes_on_the_results": {"notes": ["As the Fermi level rises through the gap, the defect's charge seems to go from 0 to −1, then −2, then −3. (0/−1) isn't settled: at a charge of 0, a further hole may well be held like the one before it, but this method can't show by how much. (−1/−2) isn't settled: at a charge of −1, a further hole may well be held like the one before it, but this method can't show by how much. (−2/−3) lies 1.45 eV above the valence-band top and 3.09 eV below the conduction-band bottom. It isn't known whether the defect can turn positive.", "Counting from the valence-band top, the study from r²SCAN's energies, in the same gap, has (0/−1) not settled; (−1/−2) not settled; (−2/−3) at 2.21 eV. That study's energy at a charge of −2 isn't plain r²SCAN's, whose self-interaction tends to spread a carrier. The trapped hole's energy is taken from its orbital, as calculated in the same structure without that carrier. Not all of that study's levels are settled.", "At a charge of −3, it has 6 O at 2.14 Å, where Sb had 6 O at 2.00 Å. At a charge of −2, with one unpaired electron and 92% of the atoms' spin on four O and one Zn, it has 6 O at 1.98 to 2.16 Å, where Sb had 6 O at 2.00 Å.", "With self-interaction taken out, the study in r²SCAN traps a hole 2.21 eV from the valence-band top, at a charge of −2. Methods can differ by half an eV or more on such a carrier, even on one structure.", "HSE06 often makes so wide a gap too narrow, by a few tenths of an eV or, in the widest, by over 2 eV, so levels may lie further from one edge or both than is given, and one just inside the true gap may be missed."]}, "run_times": {"this_property": ["Our DFT code, r²SCAN single point (12 atoms, 100 k-points): 9 s on 4 vCPUs (AMD EPYC).", "Our DFT code, HSE06 single point with band energies (12 atoms, 40 k-points, bands at 2 k-points): 23 s on 16 vCPUs (AMD EPYC).", "Our DFT code, r²SCAN single point with band energies (12 atoms, 180 k-points, bands at 4 k-points): 12 s on 4 vCPUs (AMD EPYC).", "Our DFT code, r²SCAN DFPT Γ-point phonons, permittivity and Born charges with their ground state (12 atoms, 100 k-points, further k-points of its own for the field's response): 21 s on 16 vCPUs (AMD EPYC).", "pydefect, finite-size charge corrections, 28 runs: 2 to 5 s each on 4 vCPUs, summing to 82 s.", "Its runs, timed or not, include those on the perfect crystal, and the semilocal search for the defect's structures."]}}